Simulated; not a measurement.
{"material": "amorphous Si₄₀N₃₅H₂₅ at 2.564 g/cm³", "nominal_atomic_percent": {"H": 25.0, "N": 35.0, "Si": 40.0}, "how_its_cells_were_made": "Learned potentials (NEPs) cooled 6 melts of about 120 atoms (starting temperature 3500 to 4000 K) at 7.7 to 130 K/ps, at the stated density. Of several coolings of each, the amorphous one of lowest energy was annealed by the learned potential PET-MAD. The amorphous ones were 1 from NEP89 and 5 from the NEP fitted to PBEsol. VASP, in r²SCAN+rVV10 without spin, then relaxed each glass's atoms at 0 K. Springs hindered gas molecules from forming while it was hot. The density is an input. So fast a quench leaves far more dangling bonds than a real film has, and the composition may really crystallise or unmix.", "cells": 6, "density": {"method": "It's an input.", "g_per_cm3": 2.56}, "pressure": {"method": "The static pressure at that density, in r²SCAN+rVV10 by our DFT code.", "known_error": "It was within 1.5 GPa of VASP's in 19 films. It depends on the quench, and isn't a prediction of a deposited film's stress.", "gpa": 3.3}, "thermal_conductivity": {"method": "Calculated by the harmonic theory of Allen and Feldman, in r²SCAN+rVV10 without spin, by our plane-wave PAW DFT code. That relaxed each cell's atoms again at its volume, to 0.003 eV/Å, and found its force constants by perturbation theory, at 500 eV and the k-point (¼, ¼, ¼). They were interpolated to 4×4×4 wavevectors, with the long-ranged forces of the Born charges. Those forces are left out in cell 3, where the filled and empty levels at that k-point, which may be a defect's, lie within 0.5 eV, and the levels there are smeared by 0.05 eV. A mode's diffusivity sums its couplings to the others by the heat flux, and we gave that sum's delta function a Gaussian's standard deviation of 1.7 to 1.8 meV, which is four spacings of the lower half of the modes. The modes have Bose–Einstein statistics, and the structure is frozen at every temperature. Anharmonicity, the long free paths of sound waves, any electrons' heat and a film's interfaces are left out.", "known_error": "It failed its check, and can read far too low. For 17 films of silicon nitride, silicon and carbon at room temperature, it gave a median 0.7 of the measured value, and 0.4 to 1.0 for eight in ten. It told them apart no better than one constant does. Hydrogenated silicon came out at a third of the measured value, and a bulk diamond-like carbon at under a tenth. Three carbon films read 0.8 to 1.5 at room temperature, and 0.4 to 0.9 at 100 K.", "numerical_tests": "In tests on ten networks' cells, more k-points moved the value at 300 K by 1% or less, and the Born charges' forces by up to 3%. Twice the atoms raised silicon's by 11%. VASP's force constants, with our own sum, agreed within about 1% in one cell.", "cautions": ["Some of these results are doubtful; see the notes after them."], "at_300_k_w_per_m_k": 0.978, "its_standard_error_over_the_cells": 0.02, "by_cell_at_300_k_w_per_m_k": {"1": 0.973, "2": 0.933, "3": 0.995, "4": 1.06, "5": 0.968, "6": 0.932}, "thermal_diffusivity_at_300_k_mm2_per_s": 0.493, "by_temperature_w_per_m_k": {"100 K": 0.411, "150 K": 0.621, "200 K": 0.775, "250 K": 0.89, "300 K": 0.978, "400 K": 1.1, "500 K": 1.17, "600 K": 1.22}, "notes_on_the_results": {"cautions": ["In cells 1, 2, 3, 4 and 5, halving or doubling the Gaussian changes the value at 100 K by 11 to 16%.", "Cell 3: It had an imaginary mode of 48.2 cm⁻¹ at Γ, and was pushed along that and relaxed again."]}}, "minimum_thermal_conductivity": {"method": "Cahill and Pohl's formula, for comparison, with the speeds of sound from Voigt's averages of VASP's r²SCAN+rVV10 elastic constants. For those a learned potential proposed how the ions follow a strain.", "known_error": "For 17 films, the value at 300 K was a median 0.75 of the measured one, and 0.55 to 1.5 for eight in ten. It told them apart no better than one constant does.", "longitudinal_and_transverse_speeds_km_per_s": [8.76, 4.98], "at_300_k_w_per_m_k": 1.5, "at_high_temperature_w_per_m_k": 2.2}, "thermodynamics": {"method": "Our harmonic sums over the same r²SCAN+rVV10 modes of our DFT code, at constant volume.", "known_error": "They weren't checked against measurements. They leave out anharmonicity, expansion, the glass transition and the configurational entropy.", "heat_capacity_j_per_g_k": {"100 K": 0.203, "150 K": 0.365, "200 K": 0.517, "250 K": 0.655, "300 K": 0.774, "400 K": 0.958, "500 K": 1.08, "600 K": 1.17}, "vibrational_entropy_at_300_k_j_per_k_and_mole_of_atoms": 9.83, "zero_point_energy_mev_per_atom": 135.0}, "vibrations": {"method": "Our sums over the same harmonic r²SCAN+rVV10 modes and Allen–Feldman diffusivities of our DFT code, with the cells pooled. A participation ratio is 1 where all atoms share a mode's energy equally.", "known_error": "They weren't checked against measurements. In four cells of various glasses, VASP's wavenumbers agreed within about 5 cm⁻¹ (root mean square). So small a cell describes the lowest band poorly, and overstates a localised mode's participation ratio.", "columns": ["per cent of the modes", "their mean diffusivity in mm²/s", "per cent of the conductivity at 300 K", "their mean participation ratio at Γ", "per cent of the infrared intensity at Γ, by the Born charges of cells 1, 2, 4, 5 and 6"], "by_wavenumber_per_cm": {"0 to 200": [9.3, 0.966, 34.5, 0.33, 0.3], "200 to 400": [21.7, 0.57, 41.7, 0.39, 2.7], "400 to 600": [16.4, 0.336, 14.3, 0.33, 7.4], "600 to 800": [14.9, 0.169, 4.4, 0.21, 24.7], "800 to 1000": [21.8, 0.191, 4.3, 0.25, 48.3], "1000 to 1200": [7.4, 0.152, 0.8, 0.14, 8.1], "1200 to 1400": [0.2, 0.005, 0.0, 0.01, 0.2], "1400 to 1600": [0.1, 0.001, 0.0, 0.01, 0.1], "1800 to 2000": [0.2, 0.053, 0.0, 0.01, 1.6], "2000 to 2200": [1.7, 0.004, 0.0, 0.01, 2.1], "2200 to 2400": [5.9, 0.004, 0.0, 0.01, 4.2], "2400 to 2600": [0.2, 0.0, 0.0, 0.01, 0.1], "3400 to 3600": [0.1, 0.0, 0.0, 0.01, 0.0]}}, "dielectric_response": {"method": "Perturbation theory in r²SCAN+rVV10 by our DFT code, on a shifted 2×2×2 mesh, with the ions' part from the harmonic modes at Γ. One soft mode can dominate that part in a cell, so these are medians over cells 1, 2, 4, 5 and 6.", "known_error": "These weren't checked against measurements, and defect levels in a quenched cell's gap can inflate them. In 16 cells the electronic constant was a median 7% above that of a method in VASP, and the static one 11%.", "electronic_dielectric_constant": 5.03, "static_dielectric_constant": 8.56, "mean_born_charges_e": {"H": -0.5, "N": -2.61, "Si": 2.6}}, "run_times": ["r²SCAN+rVV10 relaxation, perturbation theory with a field and Allen–Feldman sums in our DFT code, 5 runs (120 atoms): 723 to 873 s each on 16 vCPUs (AMD EPYC).", "r²SCAN+rVV10 relaxation, perturbation theory and Allen–Feldman sums in our DFT code (120 atoms): 1,519 s on 16 vCPUs (AMD EPYC)."]}